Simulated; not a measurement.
{"formula": "ScMgRh", "space_group": "Pnma", "property": "Bader charges", "method": {"name": "r²SCAN, with Bader's analysis of the density", "program": "our DFT code", "known_error": "In our tests on over 100 crystals, our DFT code's and VASP's mean charges of an element differed by 0.01 e in the median, and by about 0.3 e at most, in perchlorates, where our DFT code's match a calculation with all the electrons."}, "notes": ["A Bader charge is not an oxidation state: in a salt it's usually smaller, and in an alloy it also counts how the atoms share the space.", "Our own script averages the atoms' charges, and gives any maximum of the density on a bond between two like atoms of a non-metal or metalloid to those atoms.", "Electrons between the atoms, as in an electride, count as an atom's unless the density has a maximum there."], "values": {"mean_charges_e": {"Sc": 1.52, "Mg": 1.45, "Rh": -2.97}, "mean_basin_volumes_Å3": {"Sc": 12.1, "Mg": 6.5, "Rh": 36.2}}, "structure": {"cell": {"a": 6.647, "b": 3.95, "c": 8.349}, "sites": [["Sc", "4c", 0.034, 0.25, 0.1707], ["Mg", "4c", 0.1408, 0.25, 0.5578], ["Rh", "4c", 0.2408, 0.25, 0.865]], "relaxed_in": "r²SCAN", "starting_structure": "a calculated one from the Alexandria database"}, "ground_state": {"method": "r²SCAN", "program": "our DFT code", "energy_above_hull_meV_per_atom": 94, "magnetic_order": "none"}, "run_times": {"this_property": ["Our DFT code, r²SCAN single point with Bader charges (12 atoms, 420 k-points): 11 s on 16 vCPUs (AMD EPYC)."]}}